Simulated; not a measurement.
{"formula": "Mg4Ir", "space_group": "I4/m", "property": "orbital make-up of the electronic states", "method": {"name": "r²SCAN, with Löwdin's projections of the states", "program": "our DFT code", "known_error": "In our tests on 61 crystals, our DFT code and VASP agreed within 0.05 eV on a centre and 1 point on a share nine times in ten, but another choice of orbitals often changes a share by 10 to 60% of itself, and typically moves a centre by 0.1 eV, or by 0.3 for an early metal's d and 0.7 for a metal's p."}, "notes": ["Our DFT code projects the states on free atoms' orbitals, made orthogonal by Löwdin's method, and our own script averages over energy, so counts and shares are approximate.", "A shell's centre is the mean energy of the middle 80% of its filled states, over all its element's atoms, and its marks are the means around their 10% and 90% points. Its count includes its share of the bonds, so a formally empty shell has one too.", "Energies are from the Fermi level, and states are counted down to −12 eV. A shell may have gaps between its marks, so its centre is a mean and needn't be a level. Weight in a distant band can pull a mark far out, and the centre too.", "Densities of states are of both spins, and are converged to about 5%, except beside narrow peaks and in dips. Those at the Fermi level are averaged over about 0.1 eV, so beside a steep edge they take in its tail.", "These states are calculated without spin–orbit coupling, which would split Ir 5d."], "caution": "Some of these results are doubtful; see the notes after them.", "values": {"filled_shells": {"Ir 5d": {"electrons_per_atom": 8.7, "centre_eV": -2.24, "lower_mark_eV": -3.4, "upper_mark_eV": -1.1}}, "states_at_the_fermi_level_per_eV_per_atom": 0.35, "mean_states_per_eV_per_atom_in_ranges_from_the_fermi_level": {"−1.5 to 0 eV": 0.43, "−0.3 to 0 eV": 0.4, "0 to 0.3 eV": 0.3, "0 to 1.5 eV": 0.33}, "shares_at_the_fermi_level_percent": {"Ir 5d": 30, "the rest": 70}, "states_at_the_fermi_level_per_eV_per_atom_of_its_element": {"Ir 5d": 0.52}}, "structure": {"cell": {"a": 6.464, "c": 4.259}, "sites": [["Mg", "8h", 0.2136, 0.3871, 0], ["Ir", "2a", 0, 0, 0]], "relaxed_in": "r²SCAN", "starting_structure": "a calculated one from the Alexandria database"}, "ground_state": {"method": "r²SCAN", "program": "our DFT code", "energy_above_hull_meV_per_atom": 83, "magnetic_order": "none"}, "notes_on_the_results": {"notes": ["Within 1.5 eV of the Fermi level the density of states, per eV and atom and averaged over about 0.1 eV, is highest (0.61) at −1.30 eV. Within 1.5 eV of the Fermi level it is lowest (0.29) at +0.30 eV.", "The rest of the states lies in shells that aren't named, such as most elements' outer s, or in no orbital, as between the atoms. At the Fermi level it is so large that the named shells are a poor description. Most metals' empty p shells aren't projected on, so their neighbours' counts and shares take in part of that weight."]}, "run_times": {"this_property": ["Our DFT code, r²SCAN single point with density of states (5 atoms, 10×10×10 k-mesh, 18×18×18 k-mesh for the density of states): 12 s on 16 vCPUs (AMD EPYC)."]}}